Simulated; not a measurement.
{"title": "Mo dissolved in TiSi₂", "series": ["Guests in TiSi₂, between the sites", "Guests in TiSi₂, on the Si site", "Guests in TiSi₂, on the Ti site", "Mo in silicides, between the sites", "Mo in silicides, on a metal's site", "Mo in silicides, on a non-metal's site"], "method": "Plane-wave PAW DFT in our DFT code, in a neutral periodic cell of the ideal crystal, of fixed size, at 0 K, with no zero-point energy or spin–orbit coupling. The learned potentials PET-MAD-S 1.6 and PET-OMat-S 1.0 proposed starting structures, and give none of the values. r²SCAN relaxed them with quicker settings: a 2×2×2 k-mesh, a smearing of 0.2 eV, coarser grids, larger cores for a host's late metals, and plane waves that fade out around 390 eV. r²SCAN's energies are single points at those structures, on a 6×6×5 mesh (interpolated from a coarser one) with that cutoff at 450 eV and a search for lower electronic and magnetic states, and are extrapolated from a smearing of 0.1 eV to none. PBEsol, RPBE and optB86b-vdW gave single points on the coarse mesh, with spin only where r²SCAN has moments and with those structures stretched to each one's own lattice, and take r²SCAN's correction for the mesh.", "definitions": "A solution energy is that of putting one guest atom in the crystal, and is positive where that costs energy. The guest comes from body-centred cubic Mo. A removed host atom goes to a reservoir at either of two limits. Each is where the host meets that pure element (hexagonal close-packed Ti; diamond-cubic Si) or, if that comes first, where the other element's vacancies cost nothing. Each method has its own limits, which are named as in r²SCAN. These are outer bounds, which ignore antisites, the host's other compounds and any that the guest would form. A relaxation volume is by how much the defect would swell the crystal at a fixed shape (which the bulk modulus also assumes), from the cell's pressure. The strain energy is roughly what that swelling would take off the solution energy, and hasn't been taken off. A route's highest saddle includes the making of any vacancy, and so is its activation energy in equilibrium, along its easiest direction. Routes and sites that aren't listed aren't compared, and may be lower.", "known_errors": "These solution energies haven't been checked against measurements. Interstitials' barriers in compounds haven't been checked against measurements. In compounds, activation energies were on average 51% off the measured ones, and 9 of 10 were too high. That misses our mark for the values. In tests, a final mesh 1.6 times as dense moved 9 solution energies by 0.03 eV on average (0.9% of their size, and 0.06 eV at most). Cells of twice the size moved 15 solution energies by 0.05 eV on average (1.4% of their size, and 0.19 eV at most). VASP in our DFT code's place moved 9 solution energies by 0.01 eV on average (0.3% of their size, and 0.03 eV at most).", "doubts": ["Some of these results are doubtful; see the notes after them."], "host": {"name": "TiSi₂", "structure": "the C54 phase", "space_group": "Fddd (70)", "r²SCAN lattice constants, Å": [4.779, 8.227, 8.523], "r²SCAN bulk modulus, GPa": 151, "supercell": "96 sites, at least 11.85 Å from their images", "formation energy, eV per atom": {"r²SCAN": -0.53, "PBEsol": -0.67, "RPBE": -0.52, "optB86b-vdW": -0.55}, "r²SCAN mean Bader charges, e": {"Ti": 1.25, "Si": -0.62}, "r²SCAN chemical potentials, in eV from the pure elements'": {"Ti-rich": {"Ti": 0.0, "Si": -0.79}, "Si-rich": {"Ti": -1.59, "Si": 0.0}}}, "sites": {"on the Ti site": {"solution energy, eV": {"against pure Ti": {"r²SCAN": 0.13, "PBEsol": 0.13, "RPBE": 0.12, "optB86b-vdW": 0.19}, "Ti-rich": {"r²SCAN": 0.13, "PBEsol": 0.13, "RPBE": 0.12, "optB86b-vdW": 0.19}, "Si-rich": {"r²SCAN": -1.46, "PBEsol": -1.88, "RPBE": -1.43, "optB86b-vdW": -1.46}}, "agreement": "r²SCAN, PBEsol, RPBE and optB86b-vdW put its value against pure Ti from 0.12 to 0.19 eV, a spread of 54% of r²SCAN's value.", "in r²SCAN": {"guest's nearest atoms' distances, Å": {"Si": [2.55, 2.55, 2.55, 2.55, 2.75, 2.75, 2.75, 2.75, 2.76, 2.76], "Ti": [3.2, 3.2, 3.2, 3.2]}, "guest's Bader charge, e": 0.22, "guest's Bader volume, Å³": 15.2, "guest's moment, μB": 0.0, "relaxation volume, Å³": -2.8, "those distances in the perfect crystal, Å": {"Si": [2.55, 2.55, 2.55, 2.55, 2.74, 2.74, 2.74, 2.74, 2.78, 2.78], "Ti": [3.19, 3.19, 3.19, 3.19]}, "guest's distance from the site, Å": 0.0, "largest move of a host atom, Å": 0.03, "strain energy of the fixed cell, eV": 0.0, "atoms around the guest (x y z from it, Å)": "Si -1.20 -0.75 -2.12; Si 1.20 -0.75 2.12; Si -1.20 0.74 2.12; Si 1.20 0.74 -2.12; Si -2.40 1.34 -0.01; Si 2.40 1.34 0.01; Si 2.40 -1.34 -0.01; Si -2.40 -1.34 0.01; Si 0.00 2.76 0.00; Si 0.00 -2.76 0.00; Ti 1.19 2.06 2.13; Ti -1.19 2.06 -2.13; Ti -1.19 -2.06 2.13; Ti 1.19 -2.06 -2.13"}}, "on the Si site": {"solution energy, eV": {"against pure Si": {"r²SCAN": 1.65, "PBEsol": 1.91, "RPBE": 1.6, "optB86b-vdW": 1.67}, "Ti-rich": {"r²SCAN": 0.86, "PBEsol": 0.9, "RPBE": 0.83, "optB86b-vdW": 0.84}, "Si-rich": {"r²SCAN": 1.65, "PBEsol": 1.91, "RPBE": 1.6, "optB86b-vdW": 1.67}}, "agreement": "r²SCAN, PBEsol, RPBE and optB86b-vdW put its value against pure Si from 1.60 to 1.91 eV, a spread of 19% of r²SCAN's value.", "in r²SCAN": {"guest's nearest atoms' distances, Å": {"Ti": [2.56, 2.56, 2.61, 2.86, 2.86], "Si": [2.61, 2.61, 2.67, 2.68, 2.8, 2.98, 2.98]}, "guest's Bader charge, e": -0.15, "guest's Bader volume, Å³": 16.5, "guest's moment, μB": 0.0, "relaxation volume, Å³": 5.5, "those distances in the perfect crystal, Å": {"Si": [2.52, 2.52, 2.67, 2.79, 2.79, 3.19, 3.19, 3.19, 3.19], "Ti": [2.55, 2.55, 2.74, 2.74, 2.78]}, "guest's distance from the site, Å": 0.25, "largest move of a host atom, Å": 0.13, "strain energy of the fixed cell, eV": 0.01, "atoms around the guest (x y z from it, Å)": "Ti -1.22 -0.45 -2.21; Ti 1.22 -0.45 2.20; Si -1.15 0.91 2.16; Si 1.16 0.91 -2.16; Ti 0.00 -2.61 0.00; Si -2.40 -1.19 -0.04; Si 2.40 -1.19 0.04; Si 0.00 2.80 0.00; Ti -2.39 1.57 0.01; Ti 2.40 1.57 -0.01; Si -1.15 -1.76 2.11; Si 1.15 -1.76 -2.11; Si -1.18 2.28 -2.13; Si 1.18 2.28 2.13"}}, "added, as an interstitial": {"solution energy, eV": {"r²SCAN": 2.64, "PBEsol": 2.91, "RPBE": 2.68, "optB86b-vdW": 2.7}, "agreement": "r²SCAN, PBEsol, RPBE and optB86b-vdW put it from 2.64 to 2.91 eV, a spread of 10% of r²SCAN's value.", "in r²SCAN": {"form": "The guest is on a site of Ti, 0.22 Å from its centre. Empty or shared sites: Si (2.7 Å from the guest), Si (2.9 Å from the guest). An atom of Ti (2.5 Å from the guest) lies off the sites, 2.4 Å from an atom of Si. An atom of Si (2.9 Å from the guest) lies off the sites, 2.27 Å from an atom of Si. An atom of Si (4.0 Å from the guest) lies off the sites, 2.26 Å from an atom of Si.", "guest's nearest atoms' distances, Å": {"Si": [2.5, 2.55, 2.55, 2.66, 2.67, 2.68, 2.8, 2.85, 2.91], "Ti": [2.52, 3.04, 3.22]}, "guest's Bader charge, e": 0.1, "guest's Bader volume, Å³": 15.6, "guest's moment, μB": 0.0, "relaxation volume, Å³": 21.2, "atoms around the guest (x y z from it, Å)": "Si 1.06 -0.87 -2.09; Ti -1.93 -1.15 1.14; Si 1.28 0.86 2.03; Si -1.36 0.61 -2.07; Si 2.36 1.24 -0.05; Si 2.26 -1.43 0.07; Si -0.16 2.67 0.04; Si -2.53 1.21 0.02; Si -0.15 -2.85 0.06; Si -0.47 -0.33 2.85; Ti 1.04 1.94 -2.09; Ti -1.34 1.96 2.17; Ti -1.38 -2.16 -2.05; Ti 1.06 -2.20 2.21", "strain energy of the fixed cell, eV": 0.16}}}, "compared": {"Ti-rich": {"lowest of these sites": {"r²SCAN": "Ti site", "PBEsol": "Ti site", "RPBE": "Ti site", "optB86b-vdW": "Ti site"}, "each route's highest saddle over the guest on its lowest site, eV": {"as an interstitial": {"r²SCAN": 3.8, "PBEsol": 4.03, "RPBE": 3.73, "optB86b-vdW": 3.71}, "by Ti vacancies": {"r²SCAN": 9.08, "PBEsol": 9.18, "RPBE": 8.35, "optB86b-vdW": 8.66}}, "lowest of these routes": {"r²SCAN": "as an interstitial", "PBEsol": "as an interstitial", "RPBE": "as an interstitial", "optB86b-vdW": "as an interstitial"}}, "Si-rich": {"lowest of these sites": {"r²SCAN": "Ti site", "PBEsol": "Ti site", "RPBE": "Ti site", "optB86b-vdW": "Ti site"}, "each route's highest saddle over the guest on its lowest site, eV": {"as an interstitial": {"r²SCAN": 5.39, "PBEsol": 6.04, "RPBE": 5.27, "optB86b-vdW": 5.36}, "by Ti vacancies": {"r²SCAN": 7.5, "PBEsol": 7.17, "RPBE": 6.8, "optB86b-vdW": 7.01}}, "lowest of these routes": {"r²SCAN": "as an interstitial", "PBEsol": "as an interstitial", "RPBE": "as an interstitial", "optB86b-vdW": "as an interstitial"}}}, "notes_on_the_results": {"doubts": ["The route by Ti vacancies has doubts, which its own record lists."]}, "run_times": ["r²SCAN relaxation of the perfect supercell, in our DFT code (96 atoms): 31 s on 16 vCPUs (AMD EPYC).", "r²SCAN single points at the full cutoff, on the fine mesh with a search for lower electronic states, and on the coarse mesh, in our DFT code, 8 runs (96 to 97 atoms): 315 to 595 s each on 16 vCPUs (AMD EPYC).", "single points in PBEsol, RPBE, optB86b-vdW, in our DFT code, 4 runs (96 to 97 atoms): 58 to 474 s each on 8 vCPUs (AMD EPYC).", "relaxations of a reference crystal or molecule in each functional, in our DFT code, 8 runs (1 to 8 atoms): 5 to 98 s each on 8 vCPUs (AMD EPYC).", "a search for single sites' forms with the learned potential PET-OMat-S 1.0, which only proposes structures, 2 runs (96 atoms): 32 to 65 s each on 4 vCPUs (AMD EPYC, Intel Xeon).", "r²SCAN relaxations of one site, in our DFT code, 2 runs (96 atoms): 120 to 143 s each on 8 vCPUs (AMD EPYC).", "a search for forms and paths with the learned potential PET-OMat-S 1.0, which only proposes structures, 2 runs (97 atoms): 901 to 940 s each on 8 vCPUs (AMD EPYC).", "a stretch of the search for the lowest path, which is many r²SCAN relaxations and elastic bands, in our DFT code, 2 runs (97 atoms): 637 to 2,874 s each on 16 vCPUs (AMD EPYC)."]}